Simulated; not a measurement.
{"formula": "MgAu5Bi", "space_group": "P4/mmm", "property": "Bader charges", "method": {"name": "r²SCAN, with Bader's analysis of the density", "program": "our DFT code", "known_error": "In our tests on over 100 crystals, our DFT code's and VASP's mean charges of an element differed by 0.01 e in the median, and by about 0.3 e at most, in perchlorates, where our DFT code's match a calculation with all the electrons."}, "notes": ["Sites are numbered by element in the order of the structure's list, and are given only where an element's atoms differ by 0.05 e or more.", "A Bader charge is not an oxidation state: in a salt it's usually smaller, and in an alloy it also counts how the atoms share the space.", "Our own script averages the atoms' charges, and gives any maximum of the density on a bond between two like atoms of a non-metal or metalloid to those atoms.", "Electrons between the atoms, as in an electride, count as an atom's unless the density has a maximum there.", "The values leave out spin–orbit coupling."], "structure": {"cell": {"a": 4.042, "c": 8.7}, "sites": [["Mg", "1a", 0, 0, 0], ["Au", "1c", 0.5, 0.5, 0], ["Au", "4i", 0, 0.5, 0.2389], ["Bi", "1d", 0.5, 0.5, 0.5]], "relaxed_in": "r²SCAN", "starting_structure": "a calculated one from the Alexandria database"}, "values": {"mean_charges_e": {"Mg": 1.66, "Au": -0.45, "Bi": 0.61}, "charges_of_unlike_sites_e": {"Au1": -0.55, "Au2": -0.43}, "mean_basin_volumes_Å3": {"Mg": 5.5, "Au": 22.0, "Bi": 26.8}}, "ground_state": {"method": "r²SCAN", "program": "our DFT code", "energy_above_hull_meV_per_atom": 60, "magnetic_order": "none"}, "run_times": {"this_property": ["Our DFT code, r²SCAN single point with Bader charges (7 atoms, 576 k-points): 22 s on 4 vCPUs (AMD EPYC)."]}}